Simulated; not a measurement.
{"formula": "YSeF", "space_group": "Cmcm", "property": "electronic permittivity and Born charges", "method": {"name": "HSE06 perturbation theory, with the ions held, on the structure from r²SCAN", "program": "dft", "known_error": "In our tests of HSE06 on 19 crystals without moments, the electronic permittivity was typically 2% from the measured one, and at worst 35% too low."}, "notes": ["The indices and the reflectance, at normal incidence, hold well below the gap and above the vibrations, and the polarisability is by Clausius and Mossotti's relation. A single permittivity is a mean over directions, and the single index and the reflectance follow from the mean electronic permittivity. The principal indices are listed lowest first, and the birefringence is their spread.", "Tensors have x along a and y in the plane of a and b, and a Born tensor is that of the atom at its site's listed position, with a row for each direction of the field.", "The structure's stability wasn't tested in HSE06.", "The remaining notes are on the crystal's structure and ground state.", "The gap in r²SCAN is typically 20 to 30% too narrow, by our tests."], "caution": "Some of these results are doubtful; see the notes after them.", "structure": {"cell": {"a": 5.604, "b": 11.467, "c": 4.092}, "sites": [["Y", "4c", 0, 0.1457, 0.25], ["Se", "4c", 0, 0.6685, 0.25], ["F", "4c", 0, 0.9425, 0.25]], "relaxed_in": "r²SCAN", "starting_structure": "a calculated one from the Materials Project"}, "values": {"electronic_permittivity": 4.52, "refractive_index": 2.13, "principal_refractive_indices": [1.877, 2.058, 2.407], "birefringence": 0.53, "reflectance_below_the_gap": 0.13, "electronic_polarisability_Å3_per_formula_unit": 8.47, "electronic_permittivity_tensor": [[5.79, 0, 0], [0, 3.52, 0], [0, 0, 4.24]], "born_charges_e": [{"site": "Y", "mean": 3.84, "tensor": [[4.61, 0, 0], [0, 3.28, 0], [0, 0, 3.63]]}, {"site": "Se", "mean": -2.2, "tensor": [[-3.64, 0, 0], [0, -1.15, 0], [0, 0, -1.8]]}, {"site": "F", "mean": -1.64, "tensor": [[-0.97, 0, 0], [0, -2.13, 0], [0, 0, -1.83]]}]}, "ground_state": {"method": "r²SCAN", "program": "dft", "energy_above_hull_meV_per_atom": 12, "magnetic_order": "none"}, "notes_on_the_results": {"notes": ["Those differ slightly, which adds to the error of any difference between the runs, and can by itself fail a check.", "The field's k-mesh was a little too coarse. So HSE06's response is corrected by two thirds of the change that r²SCAN shows from that mesh to a converged one, since HSE06's electronic permittivity changed by about that share in our tests. Uncorrected, the mean electronic permittivity is 4.48.", "The remaining notes are on the crystal's structure and ground state.", "The crystal's relaxation began in space group Pnma with 12 atoms in the primitive cell, and ended within 0.03 Å of the higher symmetry of space group Cmcm."]}, "run_times": {"this_property": ["HSE06 single point (6 atoms, 24 k-points): 6 s on 16 vCPUs (Intel Xeon).", "HSE06 DFPT permittivity and Born charges with their ground state, 2 runs (6 atoms): 2.8 min (24 k-points) and 5.0 min (64 k-points) on 16 vCPUs.", "r²SCAN DFPT permittivity and Born charges with their ground state (6 atoms, 64 k-points): 2.2 min on 4 vCPUs (Intel Xeon).", "r²SCAN DFPT permittivity and Born charges with their ground state (6 atoms, 64 k-points, further k-points of its own for the field's response): 46 s on 4 vCPUs (Intel Xeon Platinum 8488C).", "Together these used 2.3 vCPU-hours."]}}